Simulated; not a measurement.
{"formula": "NpSnBr6", "space_group": "C2/m", "property": "band gap", "method": {"name": "HSE06, without phonons or spin–orbit coupling", "program": "dft", "known_error": "We have no test on such magnets, and in our tests on four magnetic dioxides of actinides HSE06 missed the measured gap by 0.3 eV on average."}, "notes": ["Whether the gap is direct is judged in the zone of the magnetic cell, which is twice as large as the crystal's primitive cell and folds its bands.", "Spin–orbit coupling, which is left out, splits a partly filled f shell, and may change this gap markedly.", "The remaining notes are on the crystal's structure and ground state.", "A partly filled 5f shell has several states in r²SCAN, and a calculation can end in one that is up to 0.1 eV per atom above the lowest, with another gap and another ranking of the magnetic orders.", "The ground state's moments on neptunium are the spins alone, without the orbital moments that spin–orbit coupling brings. The real moments on neptunium, and their order, may be quite different, or they may vanish.", "r²SCAN puts the filled 5f levels of neptunium too high and the empty ones too low, so the real gap may be much wider than r²SCAN's, as it was by 1.5 to 2 eV in our tests of three dioxides.", "r²SCAN+rVV10 can choose the wrong magnetic order, or give one to a crystal that really has none."], "structure": {"cell": {"a": 7.113, "b": 11.553, "c": 7.063, "beta": 106.47}, "sites": [["Np", "2a", 0, 0, 0], ["Sn", "2d", 0, 0.5, 0.5], ["Br", "4i", 0.2549, 0, 0.7709], ["Br", "8j", 0.2283, 0.1659, 0.2441]], "relaxed_in": "r²SCAN+rVV10", "starting_structure": "a calculated one from the Alexandria database"}, "values": {"band_gap_eV": 1.86, "gap_type": "indirect", "least_direct_gap_eV": 1.9, "band_gap_with_spin_orbit_eV": null}, "ground_state": {"method": "r²SCAN+rVV10", "program": "dft", "energy_above_hull_meV_per_atom": 57, "band_gap_eV": 1.09, "band_gap_with_spin_orbit_eV": 1.1, "magnetic_order": "antiferromagnetic"}, "notes_on_the_results": {"notes": ["HSE06 with spin–orbit coupling isn't set up here for magnets. The change that the coupling makes in r²SCAN+rVV10 would leave a gap of 1.88 eV, but what it does to this partly filled shell there needn't hold in HSE06."]}, "run_times": {"this_property": ["HSE06 single point with band energies, 2 runs (16 atoms, 18 k-points, bands at 8 k-points, spin-polarised): 6.1 to 6.9 min each on 32 vCPUs (Intel Xeon).", "PBEsol+U single point, 2 runs (16 atoms, 4 k-points, spin-polarised): 22 s to 2.3 min each on 4 vCPUs (Intel Xeon).", "PBEsol+U search for the lowest filling of the orbitals (16 atoms, 4 k-points, spin-polarised, light settings): 2.0 min on 4 vCPUs (Intel Xeon).", "Together these used 7.2 vCPU-hours."]}}